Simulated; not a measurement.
{"formula": "Ca2LaAgSe4", "space_group": "P2/m", "property": "large polarons", "method": {"name": "r²SCAN+rVV10, by Fröhlich's model and Feynman's solution of it, from the band masses, the Born charges and the vibrations at Γ, with the response to a field in r²SCAN", "program": "dft", "known_error": "In our tests on six simple semiconductors and halides, the electrons' coupling lay within 20% of the value that follows from measurements in five (listed by Devreese, arXiv:cond-mat/0004497) and was half of it in CuCl (whose measured phonon we took from memory), and holes, edges of d or f bands and compounds of Pb, Bi or Po weren't tested."}, "notes": ["Spin–orbit coupling is left out. Where an edge is made of the levels of Se, other than s levels, it can change that carrier's mass severalfold, and the other values change with the mass.", "Masses are in electron masses, at the polar phonons' energy from each band edge, and α is the Fröhlich coupling. The model leaves out short-range forces, which can trap a carrier whatever its α.", "Here k is in the reciprocal vectors of the cell that is given.", "The remaining notes are on the crystal's structure and ground state.", "r²SCAN+rVV10 puts Cu's and Ag's filled d levels too high, so such a compound's gap is typically 0.6 to 1.1 eV too narrow, and can close."], "caution": "Some of these results are doubtful; see the notes after them.", "structure": {"cell": {"a": 7.123, "b": 4.244, "c": 7.33, "beta": 109.55}, "sites": [["Ag", "1a", 0, 0, 0], ["Ca", "1f", 0, 0.5, 0.5], ["Ca", "1g", 0.5, 0, 0.5], ["La", "1e", 0.5, 0.5, 0], ["Se", "2m", 0.2476, 0, 0.744], ["Se", "2n", 0.2478, 0.5, 0.251]], "relaxed_in": "r²SCAN+rVV10", "starting_structure": "a calculated one from the Alexandria database"}, "values": {"electron_frohlich_coupling": null, "electron_polaron_binding_meV": null, "electron_polaron_mass_m_e": null, "hole_frohlich_coupling": null, "hole_polaron_binding_meV": null, "hole_polaron_mass_m_e": null, "mean_longitudinal_polar_phonon_meV": null}, "ground_state": {"method": "r²SCAN+rVV10", "program": "dft", "energy_above_hull_meV_per_atom": 77, "magnetic_order": "none"}, "notes_on_the_results": {"notes": ["A polar vibration is so soft that the coupling depends on small errors in the forces. The lowest polar one lies at 12 cm⁻¹, and its kinetic energy is 81% Ag. Adding (2.5 meV)² to the square of each vibration's energy changes the coupling by more than our limit of 8%.", "ε∞ is 6.25 and ε₀ is too large to be sure of, and 1/ε∞ − 1/ε₀, as a mean over directions, is 0.120. The longitudinal polar modes that screen most lie between 2 and 32 meV. One mean stands for them only roughly. Of all this, only ε∞ counts as a value.", "Electrons, at Γ: the conductivity mass is 0.51, and α uses ⟨√m⟩² = 0.64. Summed over the polar modes, α is 3.13, and with a mean phonon of 16 meV the length √(ħ/2mω) is 19.6 Å. The polaron is bound by 50.8 meV, and its mass is 1.3. With the band's anisotropy, the coupling is taken to add to the polaron's mass as α = 4.12 would in a round band. By direction and band, the masses run from about 0.34 to 4.7 or more, so one mass stands for them only roughly. None of these numbers for the electrons counts as a value, since they rest on that soft vibration.", "Holes, at the zone-boundary point k = (0.5, 0, 0): the conductivity mass is 0.72, and α uses ⟨√m⟩² = 1.0. Summed over the polar modes, α is 3.85, and with a mean phonon of 16 meV the length √(ħ/2mω) is 15.3 Å. The polaron is bound by 64.9 meV, and its mass is 6.7. With the band's anisotropy, the coupling is taken to add to the polaron's mass as α = 6.43 would in a round band. By direction and band, the masses run from about 0.30 to 12 or more, so one mass stands for them only roughly. The polaron's mass is unsure, since at so strong a coupling it rises steeply with any error in α, and the carrier may trap itself. Another valley at a point near k = (0, 0.35, 0), 0.09 eV further from the gap, is left out. None of these numbers for the holes counts as a value, since they rest on that soft vibration.", "The lowest vibration at Γ, at 12 cm⁻¹, is too near zero to tell whether the crystal would distort.", "With so narrow a calculated gap, ε∞ and a light band's mass can be far off, and the polarons' values with them."]}, "run_times": {"this_property": ["r²SCAN+rVV10 finite-difference Γ-point phonons with their ground state (8 atoms, 80 k-points): 65 s on 16 vCPUs (Intel Xeon).", "r²SCAN DFPT permittivity and Born charges with their ground state (8 atoms, 80 k-points, further k-points of its own for the field's response): 87 s on 16 vCPUs (Intel Xeon).", "r²SCAN+rVV10 single point with band energies, 2 runs (8 atoms, 48 k-points, bands at 105 k-points): 8 to 10 s each on 16 vCPUs (Intel Xeon).", "r²SCAN+rVV10 single point with band energies, 3 runs (8 atoms, 48 k-points): from 15 s (bands at 16 k-points) to 18 s (bands at 14 k-points) on 4 vCPUs (Intel Xeon), summing to 50 s.", "Together these used 49 vCPU-minutes."]}}